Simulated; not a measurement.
{"material": "Ni₃Al", "family": "compounds of solder joints and wire bonds", "design": {"compound": "Ni3Al", "pad": "Ni", "solder": "Al"}, "formula": "Ni3Al", "started_from": "a structure of the plain compound from a list of calculated crystals, which a learned potential may have relaxed", "space_group_of_that_start": "Pm-3m", "method": "r²SCAN, at 0 K, with the cell and atoms relaxed and without spin–orbit coupling", "check_against_measurements": {"summary": "For plain compounds the change of volume passed its check against diffraction, where differences between two missed by 1.6 percentage points (root mean square, 106 crystals), or 2.1 for those of Fe and Co (19). Differences in the heat missed calorimetry's by 11 kJ for each mole of atoms on 44 crystals, and by 9 on 8 of Fe and Co. Young's modulus was compared with measurements on 15, one of them calculated in another structure, while Fe₃Al, tried later, gave no value. The energy above rivals is unchecked.", "properties": {"change of volume": {"bar": "met", "least_change_taken_as_resolved": "2.2 percentage points"}, "heat of reaction": {"bar": "missed, with an error in a change of 11 kJ for each mole of atoms, against a bar of 8 and 27 for predicting no change", "least_change_taken_as_resolved": "11.1 kJ/mol of atoms"}, "Young's modulus": {"bar": "missed, with an error in a ratio of a factor of 1.33, against a bar of 1.22 and 1.58 for predicting no change", "least_change_taken_as_resolved": "34%"}}}, "warnings": "The compound is in the lowest of the ordered structures that were tried, which isn't always the one that is known, and it may form only when hot or under pressure. Most measured compounds of Cu, Ni, Fe and Co give out more heat than is calculated, so a positive heat needn't mean that one doesn't form. The rivals are the elements and a list of binary compounds, calculated in the same way, with no solid solutions or ternary compounds. Phonons aren't tested.", "volume_change_on_forming_from_the_solid_elements_percent": -7.63, "heat_of_formation_kJ_per_mole_of_atoms": -40.95, "energy_above_its_rivals_kJ_per_mole_of_atoms": -4.98, "rivals_lowest_mixture_by_shares_of_the_atoms": {"Ni": 0.333, "Ni5Al3": 0.667}, "largest_move_of_an_atom_on_relaxing_angstrom": 0.0, "largest_strain_of_the_cells_shape_percent": 0.0, "passes_the_test_of_stability": true, "test_of_stability": "On relaxing, no atom moves by over 0.6 Å and the cell's shape strains by at most 12%. The crystal also lies at most 5 kJ for each mole of atoms above its rivals, or, if the compound without additives already lies above its own rivals, at most 5 kJ more than that.", "volume_cubic_angstrom_per_atom": 10.96, "density_g_per_cm3": 7.691, "structure_before_relaxing": {"cell_angstrom": [[3.5545, 0.0, 0.0], [0.0, 3.5545, 0.0], [0.0, 0.0, 3.5545]], "symbols": ["Al", "Ni", "Ni", "Ni"], "fractional_positions": [[0.0, 0.0, 0.0], [0.0, 0.5, 0.5], [0.5, 0.0, 0.5], [0.5, 0.5, 0.0]]}, "structure_after_relaxing": {"cell_angstrom": [[3.5261, 0.0, 0.0], [0.0, 3.5261, 0.0], [0.0, 0.0, 3.5261]], "symbols": ["Al", "Ni", "Ni", "Ni"], "fractional_positions": [[0.0, 0.0, 0.0], [0.0, 0.5, 0.5], [0.5, 0.0, 0.5], [0.5, 0.5, 0.0]]}, "hill_moduli_GPa": {"young": 261.3, "bulk": 202.4, "shear": 101.7}, "elastic_constants_in_the_relaxed_structures_axes_GPa": [[275.8, 165.6, 165.6, 0.0, 0.0, 0.0], [165.6, 275.8, 165.6, 0.0, 0.0, 0.0], [165.6, 165.6, 275.8, 0.0, 0.0, 0.0], [0.0, 0.0, 0.0, 153.1, 0.0, 0.0], [0.0, 0.0, 0.0, 0.0, 153.1, 0.0], [0.0, 0.0, 0.0, 0.0, 0.0, 153.1]], "elasticity": "Voigt order xx, yy, zz, yz, xz, xy, with engineering shears, from stresses under strains of about 1% with the atoms relaxed. The moduli are Hill's means for random grains.", "moments_from_a_parallel_start_bohr_magnetons": [-0.03, 0.36, 0.36, 0.36], "run_times": ["r²SCAN relaxation of the cell, 2 runs (4 atoms): 62 to 81 s each on 4 vCPUs (Intel Xeon).", "r²SCAN relaxation in a strained cell, 2 runs (4 atoms): 126 to 137 s each on 4 vCPUs (Intel Xeon).", "r²SCAN relaxation in a strained cell (4 atoms): 43 s on 16 vCPUs (AMD EPYC)."]}